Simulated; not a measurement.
{"subject": "Segregation of Ti to the coincidence interface of Ru(0001) with O-terminated α-quartz SiO2(0001)", "series": ["Guests at the coincidence interface of Ru(0001) with O-terminated α-quartz SiO2(0001), in which the guest changes", "Ti at the interfaces of Ru (hcp), in which the other material or the faces that meet changes"], "method": "Plane-wave PAW r²SCAN, at a cutoff of 540 eV, with no spin–orbit coupling, zero-point energy or entropy. The periodic cell has 159 sites and one guest for every 0.82 nm² of the interface, 9.8 Å from its images. Its size is fixed, and its second interface, whose atoms are held, is 14.3 Å away across the Ru. The learned potential PET-MAD proposed forms at the interface from 41 starts, and from more in a second search. r²SCAN relaxed 10 of those forms, mostly the likeliest to be lowest. The perfect crystal, in a cell of 96 sites, was searched likewise. The starts had the guest both on sites and in holes, and an atom that it replaces goes to the perfect crystal. Some of the forms at the interface came instead from our search for this guest's hops. A guest beside a vacancy wasn't tried, and a large one may lie lower there. Nor was it tried on the sites of the SiO2 or inside that, where it may lie lower. Relaxations ran to 0.015 eV/Å, looser than the program's default, on 6 k-points with a Gaussian smearing of 0.25 eV. Each energy is a single point on 31 k-points, at a smearing of 0.15 eV, with a search for lower electronic states, extrapolated to no smearing. In those the program solves a few k-points and interpolates to the rest, which isn't its default, and the search's trials take a coarser mesh. The other cells' meshes are about as dense. The other methods are such single points on r²SCAN's lowest structures, scaled to their own volume of Ru: PBEsol (510 eV, lengths × 0.9954) and RPBE (510 eV, lengths × 1.0116). Neighbours are an element's atoms up to 1.25 times as far as its nearest. A segregation energy is a form's energy less that of the guest's lowest form in the perfect crystal, so a negative one means that the interface binds it. Whether the guest would dissolve or precipitate isn't tested.", "known_errors": "In our tests on 6 cases at interfaces, twice the area moved the lowest segregation energy by 0.04 eV on average (8% of the mean size, and at most 0.11 eV), and the change in the work of separation by 0.07 eV on average (8% of the mean size, and at most 0.18 eV). Harder searches on other potentials found a form over 0.05 eV lower, in the bulk or at the interface, in none of 20 random cases, and on the faces in 4 of 20. None of those tests had a compound wire or SiO2. ", "lab_check": "Too few measurements could be compared to pass or fail our segregation energies at interfaces. Against the only one, a loosely measured enthalpy at Al's interface with Al₂O₃, r²SCAN bound the guest too weakly, by 57% of the measured size.", "clean_interface": {"method": "r²SCAN", "surface_cells_of_wire_and_partner": [13, 4], "angle_between_their_shortest_lattice_vectors_deg": 13.9, "wire_strain_percent": 0, "partner_principal_strains_percent": [-0.9, -0.9], "wire_thickness_A": 14.3, "partner_thickness_A": 11.2, "wire_atoms_in_a_full_layer": 13, "wire_atoms_added_at_the_interface": 0, "wires_outer_layers": [{"atoms": 13, "spacing_from_the_partners_first_layer_A": 1.63}], "pairs_across_the_interface": {"Ru-O": {"shortest_A": 1.97, "within_2.54_A": {"pairs_per_nm2": 19.4, "mean_A": 2.16}}, "Ru-Si": {"shortest_A": 2.73, "within_3.08_A": {"pairs_per_nm2": 4.9, "mean_A": 2.97}}}, "work_of_parting_one_layer_within_the_wire_J_m2": 5.56, "bonds_that_the_partners_bare_face_formed_A": {"O-O": [1.61, 1.61, 1.61, 1.61]}, "found_by": "learned potentials' searches over translations and the number of the wire's atoms, with the lowest forms relaxed in r²SCAN. The orientation and termination were chosen, and the interface was kept sharp."}, "doubts": ["Some of these results are doubtful; see the notes after them."], "in_the_perfect_crystal": [{"form": "in place of Ru", "r²SCAN": {"site_without_the_guest": {"neighbours": "12 Ru at a mean 2.67 Å", "Voronoi_volume_A3": 13.5}, "guest_to_neighbours_A": {"Ru": [2.66, 2.66, 2.66, 2.66, 2.66, 2.66, 2.72, 2.73, 2.73, 2.73, 2.73, 2.73]}, "guest_Voronoi_volume_A3": 13.8, "largest_move_of_the_host_A": 0.02, "guest_Bader_charge_e": 1.46}}], "at_the_interface": [{"form": "interstitial, 1.3 Å from the plane, towards the SiO2", "such_places_per_nm2": 1.21, "note": "The boundary slid or rebuilt around the guest, so this energy belongs to the cell's coverage and not to a lone atom.", "r²SCAN": {"nearest_site_of_the_clean_cell_A": 1.85, "guest_to_neighbours_A": {"O": [1.84, 1.85, 1.98, 2.18], "Ru": [2.53, 2.75, 2.83]}, "guest_Voronoi_volume_A3": 10.9, "largest_move_of_the_host_A": 1.21, "guest_Bader_charge_e": 1.96, "segregation_energy_eV": -3.52}}, {"form": "interstitial, 1.3 Å from the plane, towards the SiO2", "such_places_per_nm2": 1.21, "r²SCAN": {"nearest_site_of_the_clean_cell_A": 1.63, "guest_to_neighbours_A": {"O": [1.85, 1.85, 1.99, 2.14], "Ru": [2.37, 2.96]}, "guest_Voronoi_volume_A3": 10.9, "largest_move_of_the_host_A": 1.2, "guest_Bader_charge_e": 1.95, "segregation_energy_eV": -3.42}}, {"form": "interstitial, 1.3 Å from the plane, towards the SiO2", "such_places_per_nm2": 1.21, "r²SCAN": {"nearest_site_of_the_clean_cell_A": 1.86, "guest_to_neighbours_A": {"O": [1.84, 1.85, 2.0, 2.17]}, "guest_Voronoi_volume_A3": 10.9, "largest_move_of_the_host_A": 1.23, "guest_Bader_charge_e": 1.95, "segregation_energy_eV": -3.35}}, {"form": "interstitial, 1.3 Å from the plane, towards the SiO2", "such_places_per_nm2": 1.21, "r²SCAN": {"nearest_site_of_the_clean_cell_A": 1.47, "guest_to_neighbours_A": {"O": [1.82, 1.88, 1.93, 2.18]}, "guest_Voronoi_volume_A3": 10.7, "largest_move_of_the_host_A": 0.86, "guest_Bader_charge_e": 1.94, "segregation_energy_eV": -2.75}}, {"form": "in place of Ru, 0.5 Å from the plane, towards the SiO2 (the roomiest site)", "such_places_per_nm2": 1.21, "r²SCAN": {"site_without_the_guest": {"neighbours": "9 Ru at a mean 2.65 Å and 3 O at a mean 2.99 Å", "Voronoi_volume_A3": 15.0}, "guest_off_that_site_A": 1.33, "guest_to_neighbours_A": {"O": [1.95, 1.96, 2.02, 2.42]}, "guest_Voronoi_volume_A3": 13.1, "largest_move_of_the_host_A": 0.84, "guest_Bader_charge_e": 1.9, "segregation_energy_eV": -2.54}}, {"form": "in place of Ru, 0.8 Å from the plane", "such_places_per_nm2": 1.21, "r²SCAN": {"site_without_the_guest": {"neighbours": "2 O at a mean 2.36 Å and 9 Ru at a mean 2.67 Å", "Voronoi_volume_A3": 13.7}, "guest_off_that_site_A": 0.51, "guest_to_neighbours_A": {"O": [1.97, 1.98], "Ru": [2.57, 2.66, 2.67, 2.86, 2.9, 2.91, 2.95, 3.05, 3.06]}, "guest_Voronoi_volume_A3": 13.9, "largest_move_of_the_host_A": 0.18, "guest_Bader_charge_e": 1.69, "segregation_energy_eV": -2.39}}, {"form": "in place of Ru, 0.7 Å from the plane", "such_places_per_nm2": 1.21, "r²SCAN": {"site_without_the_guest": {"neighbours": "2 O at a mean 2.13 Å and 9 Ru at a mean 2.72 Å", "Voronoi_volume_A3": 12.9}, "guest_to_neighbours_A": {"O": [1.9, 1.99]}, "guest_Voronoi_volume_A3": 13.2, "largest_move_of_the_host_A": 0.17, "guest_Bader_charge_e": 1.72, "segregation_energy_eV": -2.34}}], "lowest_form": {"segregation_energy_eV": {"r²SCAN": -3.42, "PBEsol": -2.95, "RPBE": -2.8}, "agreement": "The methods agree on the sign. In r²SCAN, PBEsol and RPBE the interface binds the guest. They span 0.62 eV, or 18% of the largest."}, "cohesion": {"method": "The cell is parted between its two materials by 13 Å of vacuum, with a dipole correction, and relaxed. The change in the work of separation is the guest's energy on the faces less that in its lowest form at the interface (Rice and Wang's measure), so a positive one strengthens it and a negative one embrittles it. This is ideal brittle parting, with no plasticity, and it matters only as far as the guest gathers there. r²SCAN relaxed 3 of the potential's forms on the faces. The two materials stay joined at the cell's second interface.", "lab_check": "This sort missed its lab check, of the sign of a guest's effect on adhesion. With the guest in the lowest form that counted on either face, r²SCAN (in some cases r²SCAN+rVV10) had the right sign in 12 of 13 cases where it lowers a measured adhesion, and in 6 of 11 where it raises one (3 of 11 before we found values on oxides' faces unsound, and stopped counting them). With the guest kept on the wire's face those were 9 of 13 and 9 of 11. Most of the measurements are loose, and a bare face can be far more reactive than a real one.", "doubts": ["The bare oxygen-rich face is far more reactive than a real one, and the lowest way of pairing its oxygens wasn't searched for.", "Some of these results are doubtful; see the notes after them."], "with_the_guest_on_the_face_of_the_wire": {"form": "in place of Ru, 2.0 Å beneath the outermost plane of the face of Ru", "r²SCAN": {"site_without_the_guest": {"neighbours": "12 Ru at a mean 2.66 Å", "Voronoi_volume_A3": 13.2}, "guest_to_neighbours_A": {"Ru": [2.54, 2.54, 2.54, 2.72, 2.72, 2.72, 2.72, 2.72, 2.72, 2.73, 2.73, 2.73]}, "guest_Voronoi_volume_A3": 13.5, "largest_move_of_the_host_A": 0.03, "guest_Bader_charge_e": 1.47, "change_in_work_function_eV": -0.07}, "change_in_work_of_separation_eV_per_guest": {"r²SCAN": 2.96, "PBEsol": 2.53, "RPBE": 2.4}, "at_this_coverage": {"r²SCAN": {"J_m2": 0.58, "percent_of_the_clean_work": 13.3}}}, "with_the_guest_on_the_face_of_the_other_material": "No value is given. That parting may be the easier one.", "notes_on_the_results": {"doubts": ["So its faces are metastable, and the value of a guest that disturbs them is unsure by up to about 3.3 eV."]}}, "structure": {"about": "The lowest form at the interface, relaxed in r²SCAN, in Å, from the guest outwards. The interface is normal to z.", "cell": [[9.465, 2.342, 0.0], [-6.761, 7.026, 0.0], [0.334, -0.033, 25.426]], "atoms": "Ti 0.00 0.00 0.00; O -0.24 1.82 -0.19; O 1.75 0.15 0.60; O -1.90 -0.59 0.01; O -0.17 -1.74 1.23; Ru 0.52 -0.55 -2.25; Si -1.73 -2.07 0.69; Ru -0.80 1.82 -2.19; Ru -2.17 -0.53 -2.13; Si 2.89 -0.95 0.87; Si -0.55 3.09 0.81; Si 0.78 -1.87 2.59; O -1.50 2.35 1.88; Ru 1.88 1.78 -2.17; O 3.06 -1.84 -0.50; O 2.32 -1.83 2.11; O 0.37 -0.67 3.60; O -1.90 -3.18 -0.44; Ru -0.86 -2.88 -2.21; O 1.67 1.47 3.03; Ru 3.18 -0.52 -2.16; O 0.82 3.51 1.56; Ru 1.89 -2.85 -2.10; O -2.60 -2.45 1.97; O -2.89 0.46 3.09; Ru -0.86 0.24 -4.22; Si 2.00 2.95 2.51; O -4.31 0.56 -0.37; Si -2.89 2.01 2.60; Si 0.97 0.69 4.26; O 4.30 -0.28 1.28; Ru -3.59 1.72 -2.11; O 0.43 -3.28 3.22; Ru 1.87 0.27 -4.24; Ru 0.49 4.17 -2.17; Ru 0.53 -2.13 -4.25; Ru 0.51 2.59 -4.19; O -4.12 2.28 1.60; Ru -2.20 -2.08 -4.20; O -0.16 1.60 4.96; Ru -4.90 -0.48 -2.09; Ru -2.23 2.61 -4.13; Si -5.18 1.47 0.67; Ru -3.56 0.24 -4.18; Si -3.56 -0.43 4.27; Ru 3.20 -2.10 -4.18; O -2.94 2.99 3.88; Ru 4.59 -2.86 -1.97; O 2.03 0.36 5.41; O 2.08 3.86 3.84; O -2.40 -0.93 5.27; Ru 3.21 2.59 -4.17; Si 5.36 -0.43 2.49; Si -0.15 -4.11 4.47; Ru 4.56 0.24 -4.15; Ru -0.86 -4.45 -4.20; O -1.42 -3.36 5.12; O 5.10 0.65 3.65; O 3.50 -1.74 4.95; O 5.66 -2.81 -0.17; O -6.09 0.57 1.68; Ru 0.49 -0.54 -6.34; O 5.28 -1.94 3.04; Ru 6.00 -0.51 -2.15; O -6.11 2.47 -0.20; Ru -0.88 1.81 -6.32; Si -0.16 2.82 6.05; Si -1.72 -2.13 6.11; Ru -2.22 -0.54 -6.31; O -0.96 4.04 5.36; Si 3.00 -0.72 6.09; Ru 1.85 1.82 -6.32; Si 4.60 -2.69 4.32; O -4.66 0.45 5.04; Ru -6.28 1.86 -2.14; O -0.31 -1.64 6.71; Ru -4.90 2.58 -4.16; Ru -0.86 -2.88 -6.32; Ru 3.21 -0.54 -6.32; Ru 1.86 -2.89 -6.32; O 1.31 3.21 6.56; Ru -3.56 1.81 -6.30; Ru 5.88 -2.10 -4.16; Ru 0.48 4.15 -6.31; O 2.25 -1.57 7.22; O -3.41 1.96 6.76; O -0.95 2.43 7.39; O 4.25 0.08 6.69; Ru -4.92 -0.54 -6.30; Si -4.86 1.55 6.19; Si 0.78 -1.64 7.90; O -2.71 -2.57 7.30; Ru 4.54 -2.89 -6.30; O -5.70 2.78 5.53; Ru -0.88 0.24 -8.44; Si -2.40 2.11 7.99; Ru 1.83 0.24 -8.44; Ru 5.90 -0.54 -6.31; Ru 0.48 -2.11 -8.44; Si 2.25 3.07 7.89; Ru 0.48 2.58 -8.44; O 0.51 -0.36 8.83; Ru -2.23 -2.11 -8.45; Ru -6.27 1.80 -6.31; O 2.15 1.67 8.68; Ru -2.23 2.58 -8.45; Ru -3.58 0.24 -8.45; Ru 3.18 -2.11 -8.45; O -2.12 0.89 9.06; Ru 3.18 2.58 -8.45; O 0.74 -2.94 8.89; O -5.71 0.98 7.41; Si 5.28 0.09 7.92; Ru 4.54 0.24 -8.43; Ru -0.88 -4.45 -8.44; O -4.22 -0.86 8.73; O -2.97 3.27 9.01; Ru -4.93 2.58 -8.45; O 4.94 -1.07 9.03; Ru 5.88 -2.11 -8.45; Ru 0.47 -0.55 -10.58; Ru 0.77 -0.56 10.73; Ru -0.88 1.80 -10.59; Ru -2.24 -0.55 -10.56; Ru -0.61 1.71 10.71; Ru 1.82 1.79 -10.58; Ru -1.93 -0.56 10.72; Ru -0.89 -2.89 -10.57; Ru 2.15 1.72 10.66; Ru 3.16 -0.55 -10.58; Ru -0.53 -2.92 10.67; Ru 1.82 -2.89 -10.59; Ru 2.05 -2.93 10.59; Ru 3.55 -0.60 10.68; Ru -3.26 1.72 10.68; Ru -3.61 1.80 -10.59; Ru 0.46 4.12 -10.58; Ru 0.79 4.08 10.68; Ru -4.59 -0.62 10.66; Ru -4.96 -0.54 -10.58; Ru 4.52 -2.89 -10.58; O -7.55 1.90 8.99; Ru 4.85 -2.93 10.65; Ru 5.88 -0.54 -10.57; Ru 6.14 -0.65 10.74; Ru -6.08 1.75 10.68; Ru -6.29 1.79 -10.59; Ru -0.90 0.22 -12.68; Ru 1.82 0.22 -12.70; Ru 0.80 -2.16 12.71; Ru 0.79 2.53 12.70; Ru -2.24 -2.13 -12.71; Ru -1.93 2.55 12.71; Ru -3.62 0.22 -12.70; Ru 3.49 -2.16 12.70; Ru 3.50 2.53 12.70; Ru 4.51 0.24 -12.69; Ru -0.92 -4.46 -12.69; Ru -4.63 2.54 12.68; Ru 5.86 -2.12 -12.68"}, "notes_on_the_results": {"doubts": ["A form at the interface that relaxed about 0.1 eV lower isn't counted, since in it the host slid or rebuilt."]}, "run_times": ["relaxations with the learned potential PET-MAD, which propose the guest's sites, 3 runs (96 to 159 atoms): 136 to 873 s each on 16 vCPUs (AMD EPYC, Intel Xeon).", "r²SCAN relaxation, 5 runs (96 to 159 atoms): 108 to 775 s each on 8 vCPUs (AMD EPYC, Intel Xeon).", "r²SCAN single point, with a search for lower electronic states, in the DFT code, 2 runs (96 atoms): 428 to 1,064 s each on 16 vCPUs (AMD EPYC, Intel Xeon).", "PBEsol stresses of the perfect crystal, for its lattice, in the DFT code (2 atoms): 13 s on 16 vCPUs (AMD EPYC).", "PBEsol single point, with a search for lower electronic states, in the DFT code, 2 runs (96 atoms): 361 to 551 s each on 8 vCPUs (AMD EPYC, Intel Xeon).", "RPBE stresses of the perfect crystal, for its lattice, in the DFT code (2 atoms): 13 s on 16 vCPUs (AMD EPYC).", "RPBE single point, with a search for lower electronic states, in the DFT code, 2 runs (96 atoms): 391 to 586 s each on 8 vCPUs (AMD EPYC, Intel Xeon).", "r²SCAN relaxation, 12 runs (158 to 160 atoms): 283 to 1,739 s each on 16 vCPUs (AMD EPYC, Intel Xeon, Intel Xeon 6975P-C).", "r²SCAN single point, with a search for lower electronic states, in the DFT code, 6 runs (159 to 160 atoms): 53 to 86 s each on one H200.", "r²SCAN relaxation, 9 runs (159 to 160 atoms): 20 to 29 s each on one H100.", "r²SCAN single point, with a search for lower electronic states, in the DFT code, 6 runs (159 to 160 atoms): 56 to 94 s each on one H100.", "PBEsol single point, with a search for lower electronic states, in the DFT code, 2 runs (160 atoms): 29 to 42 s each on one H100.", "PBEsol single point, with a search for lower electronic states, in the DFT code, 3 runs (159 atoms): 25 to 34 s each on one H200.", "RPBE single point, with a search for lower electronic states, in the DFT code, 3 runs (159 to 160 atoms): 30 to 47 s each on one H100.", "r²SCAN relaxation, 3 runs (159 atoms): 19 to 20 s each on one H200.", "RPBE single point, with a search for lower electronic states, in the DFT code, 2 runs (159 atoms): 42 to 53 s each on one H200."]}